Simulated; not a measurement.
{"step": "SiH3Cl* → SiH2Cl* + H*", "covered_by": "iPr-dad*, 1 in the cell, or 0.7 a nm²", "abbreviations": {"iPr-dad": "1,4-diisopropyl-1,4-diazabutadiene, C8H16N2"}, "face": "CoSi₂(111)", "about": "Part of a network of reactions for the thermal atomic layer deposition of CoSi2 on itself. The slab was cut from the crystal at rev-vdW-DF2's lattice (a = 5.349 Å), and is 10.7 Å thick, with its lowest 50% of atoms held and Si outermost. In rev-vdW-DF2 it had the lowest surface energy of 18 endings of 9 low-index faces that aren't polar, each in its smallest cell, at chemical potentials midway between those of the film's equilibria with its two neighbouring solids. In rev-vdW-DF2's tests of this slab with Cl, CO and an adatom, a finer k-mesh than the energies' moved an energy of adsorption by up to 0.02 eV (1.6%), a wider cell (where the site was the same) by 0.01 eV (1.2%), and more held layers by 0.09 eV (7.5%), where the percentages are of those energies' mean size.", "method": "Plane-wave PAW DFT in our DFT code. rev-vdW-DF2 made the structures and vibrations, from starts that learned potentials proposed, and r²SCAN+rVV10, optB88-vdW and RPBE are single points on those structures. optB88-vdW is close kin to rev-vdW-DF2, so their agreement shows little. RPBE has no dispersion, so it binds large fragments too weakly, to the slab and to each other. A star marks what is adsorbed. Energies are electronic, with no zero-point energy unless they say so. PET-MAD ran with D3 dispersion. The slab is Co48Si96, with its lowest 72 atoms held, in a cell of 1.49 nm² by 27.5 Å, with a dipole correction. Its k-mesh is 2×2 shifted for structures and 3×3 shifted for energies, which are extrapolated from a Gaussian smearing of 0.2 eV. Each energy had a search for lower electronic states. rev-vdW-DF2's also tested for a magnet, and the other methods have spin only where it found one. In a bond or a structure the slab's atoms are marked (s) and the layer's (l), and z is from the slab's highest atom under the layer alone. Atoms count as bonded within 1.22 times the sum of their covalent radii plus 0.1 Å, and hollows of different stacking aren't told apart. Wavenumbers are with the slab held still, so by the reduced mass the stretch of a bond to one of its atoms is too low, by up to about half where that atom is much the lighter. The layer is held still too, so the stretch of a heavy atom's bond to one of its light atoms can be several times too low. The layer's copies are spectators, and whatever the equation names is added to them. Every structure has that same count, which stay whole on the slab but are arranged anew, and its energy is taken against the layer alone, as its own search arranged it, which needn't be the lowest way. What is added can squeeze the spectators into the rest of a small cell, which can cost more than on a wide face at this coverage. Only a metal atom that is added, bare or in a complex, may bond to spectators, and not if one of its ligands is their like. Any other bond to one counts as another species, and so as another step. Whether such a layer would form, or last at a process's temperature, isn't tested here. Each reactant and product is at its lowest found, in a cell of its own with the whole layer. But SiH3Cl* was sought by landing the free molecule, so a lower form may lie behind a barrier. A path may pass through such a form, and the values still count from the given one.", "the_layer_alone_in_rev-vdW-DF2": {"copies_by_their_bonds": {"N to 1 Co and 1 Si (×2)": 1}}, "search": "The learned potential PET-MAD began 18 scans and 40 guesses with the bonds half made, tried tops in 80 further arrangements of the spectators, and refined the lowest. DFT tried 3 of its lowest paths, and a lower one may exist. Moves between sites, of the spectators too, are taken to be faster than the step.", "known_errors": ["Against 15 barriers of small molecules on Ru, Rh, Ir and NiAl, derived from measurements (three are those of functionals that match molecular beams, one of them RPBE), the mean absolute error was 0.41 eV (46% of the mean size) in rev-vdW-DF2, 0.50 (55%) in r²SCAN+rVV10, 0.35 (39%) in optB88-vdW and 0.16 (18%) in RPBE. On average rev-vdW-DF2 put the 7 from the gas 0.56 eV (77%) too low, the 5 splittings on the surface 0.29 eV (31%) too low and the 3 recombinations 0.28 eV (22%) too high. In rev-vdW-DF2, 29 differences between them of over 0.2 eV (0.87 on average) were 58% off, and 86% had the right sign. So rev-vdW-DF2 missed our pass mark (0.2 eV and 25%, with differences under 50% off and 85% right in sign). RPBE met it. Trends between faces are barely tested. No measured case had a halogen, a precursor or a large ligand, or was on Mo or a silicide.", "That check is of clean faces. Among spectators only two values were checked, water's binding among O on Ru and CO's barrier to burning among O on Rh (with 0.44 of a layer, against the measured 0.5), and the mean absolute error was 0.18 eV (20% of the mean size) in rev-vdW-DF2, 0.33 (37%) in r²SCAN+rVV10, 0.18 (21%) in optB88-vdW and 0.27 (30%) in RPBE. These are too few for a pass.", "A lower arrangement may exist. A fragment that is no step's reactant has seldom had such a start.", "Of 161 random states and tops on covered faces, a search twice as long from another seed found one lower by over 0.1 eV for 29 (18%), by 1.12 eV at most, and only a higher one for 25. It found one for 1 of the 2 that had none.", "In 14 random cases with no spin in the narrower cells, VASP's r²SCAN+rVV10 gave the saddles' heights over their two ends within 0.008 eV of this program's on average (1.0% of their mean size), and 0.04 eV at worst."], "outcome": "The top is a saddle that was converged on DFT's forces, with a negative curvature along its mode. DFT relaxations from its two sides gave the structures before and after it. Those could stop at 0.05 eV/Å, so either may be a shelf and no true minimum. The saddle's mode hardly changes the reacting Si–H distance, so it's mainly another motion, such as a turn, a slide or an approach to the slab.", "top_above_the_reactants_eV": {"covered": {"rev-vdW-DF2": 0.34, "r²SCAN+rVV10": 0.23, "optB88-vdW": 0.42, "RPBE": 0.38, "range": "0.19 eV, 55% of their mean size (0.19 eV without RPBE)"}, "clean": {"rev-vdW-DF2": 0.33, "r²SCAN+rVV10": 0.24, "optB88-vdW": 0.39, "RPBE": 0.4}}, "top_above_the_free_molecule_eV": {"covered": {"rev-vdW-DF2": -0.05, "r²SCAN+rVV10": -0.16, "optB88-vdW": -0.07, "RPBE": 0.53, "range": "0.69 eV, 341% of their mean size (0.11 eV without RPBE)", "signs": "differ, but only by RPBE's"}, "clean": {"rev-vdW-DF2": 0.04, "r²SCAN+rVV10": -0.06, "optB88-vdW": 0.02, "RPBE": 0.54}}, "top_above_the_products_eV": {"covered": {"rev-vdW-DF2": 1.44, "r²SCAN+rVV10": 1.65, "optB88-vdW": 1.32, "RPBE": 1.25, "range": "0.40 eV, 28% of their mean size (0.33 eV without RPBE)"}, "clean": {"rev-vdW-DF2": 1.38, "r²SCAN+rVV10": 1.55, "optB88-vdW": 1.27, "RPBE": 1.22}}, "reaction_energy_eV": {"covered": {"rev-vdW-DF2": -1.09, "r²SCAN+rVV10": -1.41, "optB88-vdW": -0.9, "RPBE": -0.87, "range": "0.54 eV, 51% of their mean size (0.51 eV without RPBE)", "signs": "agree"}, "clean": {"rev-vdW-DF2": -1.05, "r²SCAN+rVV10": -1.31, "optB88-vdW": -0.88, "RPBE": -0.82}}, "rise_of_the_top_from_the_clean_face_eV": {"rev-vdW-DF2": -0.09, "r²SCAN+rVV10": -0.1, "optB88-vdW": -0.1, "RPBE": 0.0, "range": "0.10 eV, of values near zero (0.01 eV without RPBE)", "signs": "too near zero to tell"}, "rates": {"about": "By transition-state theory, at kT/h over the highest in free energy of the top and the two sides, with no tunnelling, diffusion or count of equivalent paths. Where two fragments meet, a constant is per site, and is to be multiplied by both coverages. The adsorbate's atoms vibrate harmonically on a rigid slab, with imaginary modes and those under 50 cm⁻¹ raised to that, which understates the entropy of what is loosely bound. They leave out the layer's own vibrations and the entropy of its arrangements.", "°C": [200, 300, 400], "forward": {"rev-vdW-DF2_zero_point_change_to_the_top_eV": -0.04, "rev-vdW-DF2_prefactor_over_the_top_at_300_°C_per_s": "7.6e+11", "log10_rate_constant_per_s": {"rev-vdW-DF2": [8.6, 9.2, 9.6], "r²SCAN+rVV10": [9.8, 10.1, 10.4], "optB88-vdW": [7.8, 8.5, 9.0], "RPBE": [8.2, 8.9, 9.3], "range": [2.0, 1.6, 1.4], "range_without_RPBE": [2.0, 1.6, 1.4]}}, "backward": {"rev-vdW-DF2_zero_point_change_to_the_top_eV": 0.0, "rev-vdW-DF2_prefactor_over_the_top_at_300_°C_per_s": "1.8e+13", "log10_rate_constant_per_s": {"rev-vdW-DF2": [-2.1, 0.6, 2.5], "r²SCAN+rVV10": [-4.4, -1.3, 0.9], "optB88-vdW": [-0.9, 1.6, 3.3], "RPBE": [-0.1, 2.2, 3.9], "range": [4.3, 3.5, 3.0], "range_without_RPBE": [3.5, 2.9, 2.4]}}, "from_the_gas": {"about": "Of an ideal gas that is trapped at every collision, and then either leaves or takes this step, on 15 sites a nm². It assumes a free way to where the path begins, which may be a ready hole in the layer, so the real chance may be orders of magnitude lower.", "collisions_per_site_and_s_at_10_Pa": [9900.0, 9000.0, 8300.0], "log10_chance_per_collision_if_the_way_in_is_free": {"rev-vdW-DF2": [-2.7, -2.7, -2.6], "r²SCAN+rVV10": [-1.6, -1.8, -1.8], "optB88-vdW": [-2.5, -2.5, -2.5], "RPBE": [-9.0, -7.8, -7.0], "range": [7.4, 6.0, 5.2], "range_without_RPBE": [1.1, 0.9, 0.8]}}}, "in_rev-vdW-DF2": {"apart": {"SiH3Cl*": "it lies clear of the slab", "H*": "H to 1 Co and 1 Si", "SiH2Cl*": "Si to 1 Co and 2 Si"}, "along_the_path": {"before": {"eV_against_the_top_on_the_structures_mesh": -0.34, "parting_Si1–H3_Å": 1.49, "bonded": "it lies clear of the slab"}, "top": {"eV_against_the_top_on_the_structures_mesh": 0.0, "parting_Si1–H3_Å": 1.52, "bonded": "no bond to the slab"}, "after": {"eV_against_the_top_on_the_structures_mesh": -0.83, "parting_Si1–H3_Å": 2.08, "bonded": "Si to 1 Co and 2 Si; H to 1 Co and 1 Si"}}, "at_the_top": {"bonds_to_the_slab_Å": "none, and the nearest contact is 2.12 Å", "own_bonds_Å": {"Si1–H2": 1.49, "Si1–H3": 1.52, "Si1–H4": 1.49, "Si1–Cl5": 2.09}, "bader_charge_e": -0.06, "bader_charges_e": {"Si1": 2.6, "H2": -0.64, "H3": -0.63, "H4": -0.64, "Cl5": -0.76}, "work_function_eV": {"the_layer_alone": 4.18, "with_it": 4.32}, "wavenumbers_cm-1": "77i 19 34 79 105 186 483 616 635 794 817 865 1822 2158 2192", "to_the_nearest_spectators_Å": ["Si1–H(l) 3.60"], "structure_Å": "Si1 0.00 0.00 2.67; H2 1.46 0.18 2.43; H3 -0.81 0.51 1.48; H4 -0.37 -1.41 2.96; Cl5 -0.54 1.18 4.30; H(l) 2.81 -2.25 2.62"}}, "notes": ["Some of the clean face's values are from a cell of another width.", "In RPBE the reactant lies above the free molecule at this structure, so barriers and rates from that state mean little there."], "run_times": ["a search for a fragment's layers with the learned potential PET-MAD (274 atoms): 5,647 s on 16 vCPUs (AMD EPYC).", "anneals by molecular dynamics, and relaxations with a learned potential, and not DFT (170 atoms): 119 s on one shared H100.", "relaxations with a learned potential, and not DFT (170 atoms): 2 s on one shared H100.", "rev-vdW-DF2 relaxation of a slab in our DFT code, 5 runs (170 atoms): 358 to 687 s each on 16 vCPUs (AMD EPYC).", "rev-vdW-DF2 single point on a slab in our DFT code, with a search for lower electronic states, 4 runs (170 to 175 atoms): 102 to 1,217 s each on 16 vCPUs (AMD EPYC, Intel Xeon).", "a search for a fragment's poses with the learned potential PET-MAD (149 atoms): 309 s on 16 vCPUs (Intel Xeon).", "a search for a step's saddles with the learned potential PET-MAD, 2 runs (149 to 175 atoms): 2,604 to 2,612 s each on 16 vCPUs (AMD EPYC, Intel Xeon).", "a search for a fragment's poses among spectators with the learned potential PET-MAD (175 atoms): 632 s on 16 vCPUs (AMD EPYC).", "rev-vdW-DF2 search for a saddle and its ends in our DFT code, with the learned potential PET-MAD choosing the steps (175 atoms): 1,865 s on 16 vCPUs (AMD EPYC).", "r²SCAN+rVV10 single point on a slab in our DFT code, with a search for lower electronic states, 2 runs (170 to 175 atoms): 249 to 453 s each on 16 vCPUs (AMD EPYC, Intel Xeon).", "optB88-vdW single point on a slab in our DFT code, with a search for lower electronic states, 2 runs (170 to 175 atoms): 130 to 272 s each on 16 vCPUs (AMD EPYC, Intel Xeon).", "RPBE single point on a slab in our DFT code, with a search for lower electronic states, 2 runs (170 to 175 atoms): 61 to 71 s each on 16 vCPUs (AMD EPYC).", "rev-vdW-DF2 force constants of an adsorbate by finite differences in our DFT code (175 atoms): 1,080 s on 16 vCPUs (Intel Xeon)."]}